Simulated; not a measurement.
{"film": "amorphous InGaZnO₄", "guest": "Pb", "method": "Plane-wave PAW DFT in our DFT code, at Γ, in fixed periodic cells with one added atom of the guest. Many starts were proposed by a learned potential, and r²SCAN found every structure here, with a cutoff of 330 eV, coarse grids and a held total spin. Energies are single points at those structures, with a free spin and the program's search for lower electronic states, in r²SCAN, r²SCAN+rVV10 and PBEsol at 570 eV, and in HSE06 and DD-PBE0 at 510 eV. (The cutoffs are smooth, and the program's warnings quote their upper ends, 10% higher.) Another method may prefer another site, spin or path than r²SCAN's. DD-PBE0 is PBE0 with 1/ε∞ of exact exchange, here 0.25. A full shell with a wide gap was tested for a magnetic state only in r²SCAN. There is no spin–orbit coupling, and no thermal or zero-point term. A cell's highest filled and lowest empty Kohn–Sham levels are given where they lie at the guest, shifted for its images, which can put them outside the gap.", "cells": "The film is modelled by 6 periodic cells, with no surface, which were chosen from 8 for a low energy and a wide gap. First the learned potential PET-MAD-S 1.6 quenched them from the melt at a median rate of about 60 K/ps, with springs to keep hot anions from pairing. r²SCAN, in an earlier build of our DFT code, then aged each by keeping whichever of over 100 local disturbances lowered it, and r²SCAN+rVV10 relaxed it to zero stress. This record uses 3 of them.", "check_against_measurements": "We found no measured energy of solution or charge level to check these against. Ten ions' bonds in silica, two silicate glasses and As₂Se₃ were a mean of 3.7% from those in X-ray absorption, and mostly too long, which missed our mark of 3%. The measured ions have compensating charges nearby, which these lack, and six are in a glass of another composition.", "known_errors": "Cells scatter by a median 0.14 eV, and in 10 trials another seed's first search moved the stablest energy by a mean of 0.15 eV (each about 6% of a typical one), and at worst by 0.65 eV. In cells four times as large, 9 energies at charge +1 moved by a mean of 0.02 eV (about 1%), 16 at +2 by 0.10 eV (2%), and 10 at higher charges by 0.25 eV (5%), and at worst by 0.53 eV. About a tenth of charged sites have a potential that is centred away from the guest, and can be further off. VASP's r²SCAN, at the same structures, differed from 21 energies of solution by a mean of 0.04 eV (1.5%). A search twice as hard found a site over 0.1 eV lower for 16 of 81 charges, and ended that much higher for 3. Real films have rarer and deeper sites, and other defects, than a few small cells do, and their density may differ.", "film_alone": {"atoms_in_a_cell": {"Ga": 15, "In": 15, "O": 60, "Zn": 15}, "density_g_per_cm3": 6.12, "r²SCAN_permittivity_at_Γ_as_a_median_of_three_cells": {"static": 12.6, "optical": 3.97}, "gap_at_Γ_eV": {"r²SCAN": 1.51, "r²SCAN+rVV10": 1.47, "PBEsol": 0.96, "HSE06": 2.66, "DD-PBE0": 3.38}}, "definitions": "An energy of solution is that of moving one atom from its own crystal (fcc Pb, relaxed in each semilocal method on a dense mesh), or from the vacuum, to the lowest site found in a cell. Any electrons go to or from the middle of that method's gap. A real contact sets another Fermi level, and each eV higher adds the charge × 1 eV, so a negative energy needn't mean that the metal dissolves. A charge is the whole cell's, and needn't be the guest's oxidation state. Its images are corrected by Kumagai and Oba's scheme. Charges from 0 to +4 were tried. A learned potential relaxed over 100 starts in a cell, in its voids and its bonds, and at each charge r²SCAN relaxed the lowest few and some others. In cell 1 r²SCAN also started from low sites found there for Y, Ca and La. In cell 2 r²SCAN also started from low sites found there for Rh, Cd and Tl. In cell 3 r²SCAN also started from low sites found there for Cd, Rh and Au. The guest replaces no atom, so a slow reaction with the film could end lower. A charge has values only if r²SCAN leaves no loose electron, hole or spin in the film in at least half of the cells, though the film's own bonds may take up or give a pair of electrons. A level under 0 or over the gap lies in a band. Two of the film's atoms count as bonded up to 0.33 Å over their covalent radii's sum, unless both are Si, Ge, B or P and they share two or more N, O or C neighbours. A bond is listed as broken or made only if their distance also changes by over 0.5 Å, and a metal's contacts with metals, Si or Ge aren't listed.", "stablest_charge_at_mid-gap": {"r²SCAN": "+2", "r²SCAN+rVV10": "+2", "PBEsol": "+2", "HSE06": "+2", "DD-PBE0": "+2"}, "its_mean_energy_of_solution_eV": {"from_its_crystal": {"r²SCAN": -1.94, "r²SCAN+rVV10": -2.26, "PBEsol": -2.22}, "from_the_free_atom": {"r²SCAN": -4.75, "r²SCAN+rVV10": -5.36, "PBEsol": -5.56, "HSE06": -4.85, "DD-PBE0": -4.93}}, "references'_moments_μB": {"the_free_atom": 2.0}, "mean_charge_levels_over_the_valence_edge_eV": {"r²SCAN": {"+4/+2": 0.2}, "r²SCAN+rVV10": {"+4/+2": 0.2}, "PBEsol": {"+4/+3": -0.06, "+3/+2": -0.01}, "HSE06": {"+4/+2": 1.03}, "DD-PBE0": {"+4/+2": 1.42}}, "methods_agree_on": {"the_stablest_charge": true, "the_sign_from_its_crystal": true, "the_sign_from_the_free_atom": true}, "by_charge": {"+2": {"mean_from_its_crystal_eV": {"r²SCAN": -1.94, "r²SCAN+rVV10": -2.26, "PBEsol": -2.22}, "mean_from_the_free_atom_eV": {"r²SCAN": -4.75, "r²SCAN+rVV10": -5.36, "PBEsol": -5.56, "HSE06": -4.85, "DD-PBE0": -4.93}, "r²SCAN_lowest_sites": {"cell 1": {"from_its_crystal_eV": -2.19, "charge_correction_in_that_eV": 0.44, "film's_bonds_changed": {"broken": {"Ga–O": 1, "In–O": 3, "Zn–O": 1}, "made": {"Ga–O": 1, "In–O": 3}}, "neighbours_Å": "O 2.16, O 2.48, O 2.56, O 2.59, Ga 3.19", "guest's_Bader_charge_e": 1.42, "cell's_moment_μB": 0, "highest_filled_level": {"over_the_film's_valence_edge_eV": -0.4, "share_on_the_guest": 0.18}, "atoms_within_3.6_Å_of_the_guest_xyz": "O 1.53 -0.75 1.34; O 1.19 1.08 -1.89; O -1.97 0.04 1.64; O 1.00 -2.04 -1.24; O 1.51 2.24 0.50; O -1.99 2.19 -0.22; Zn 2.14 1.00 1.91; O -2.79 -0.77 -1.03; O -1.42 -2.51 1.30; Ga -2.65 1.03 -1.45; Ga -2.78 -1.42 0.77; In 2.52 -2.28 0.34; In 2.22 -0.69 -2.55; Zn -1.10 0.81 3.28; O -1.64 0.98 -3.04"}, "cell 2": {"charge_correction_in_that_eV": 0.66, "film's_bonds_changed": {"broken": {"Ga–O": 2, "In–O": 7, "Zn–O": 7}, "made": {"Ga–O": 2, "In–O": 10, "Zn–O": 6}}, "neighbours_Å": "O 2.32, O 2.33, O 2.33, O 2.36, O 2.72", "guest's_Bader_charge_e": 1.48, "cell's_moment_μB": 0, "highest_filled_level": {"over_the_film's_valence_edge_eV": -0.24, "share_on_the_guest": 0.18}, "atoms_within_3.6_Å_of_the_guest_xyz": "O -1.23 1.13 1.60; O 0.32 -2.19 0.71; O 2.22 0.66 0.28; O -1.11 1.86 -0.95; O 1.38 0.45 -2.30; O -0.90 -1.16 -2.31; Zn -1.99 0.52 -2.16; O -2.74 -1.21 -0.29; In -1.24 -2.73 -0.90; O 1.03 0.18 2.95; Ga 2.55 -0.02 1.98; Ga 0.06 1.77 2.80; Ga -1.93 2.71 0.60; In 0.44 2.41 -2.33; Ga 0.59 -0.87 -3.31; In 3.20 -0.35 -1.44"}, "cell 3": {"from_its_crystal_eV": -1.96, "charge_correction_in_that_eV": 0.26, "film's_bonds_changed": {"broken": {"Ga–O": 4, "Zn–O": 6}, "made": {"Ga–O": 3, "Zn–O": 5}}, "neighbours_Å": "O 2.29, O 2.29, O 2.39, O 2.46, Zn 2.80", "guest's_Bader_charge_e": 1.48, "cell's_moment_μB": 0, "highest_filled_level": {"over_the_film's_valence_edge_eV": -0.07, "share_on_the_guest": 0.16}}}}, "+3": {"mean_from_its_crystal_eV": {"r²SCAN": -1.31, "r²SCAN+rVV10": -1.67, "PBEsol": -1.73}, "mean_from_the_free_atom_eV": {"r²SCAN": -4.13, "r²SCAN+rVV10": -4.77, "PBEsol": -5.07, "HSE06": -4.37, "DD-PBE0": -4.47}, "r²SCAN_lowest_sites": {"cell 1": {"from_its_crystal_eV": -1.07, "charge_correction_in_that_eV": 1.03, "film's_bonds_changed": {"broken": {"Ga–O": 1, "In–O": 3, "Zn–O": 1}, "made": {"Ga–O": 1, "In–O": 3}}, "neighbours_Å": "O 2.13, O 2.36, O 2.42, O 2.45, O 2.67", "guest's_Bader_charge_e": 1.66, "cell's_moment_μB": 1.0, "guest's_Hirshfeld_moment_μB": 0.22, "lowest_empty_level": {"over_the_film's_valence_edge_eV": -0.33, "share_on_the_guest": 0.21}, "atoms_within_3.6_Å_of_the_guest_xyz": "O 1.45 -0.90 1.26; O 1.05 0.86 -1.93; O -1.90 -0.15 1.48; O 1.37 1.98 0.44; O 0.87 -2.17 -1.29; O -1.96 1.94 -0.32; Zn 2.13 0.82 1.91; O -2.79 -0.97 -1.12; Ga -2.73 0.83 -1.55; Ga -2.82 -1.64 0.67; O -1.52 -2.74 1.26; Ga 2.17 2.35 -1.33; In 2.43 -2.49 0.25; In 2.14 -0.90 -2.63; Zn -1.17 0.62 3.25; O 0.75 1.13 3.27"}, "cell 2": {"from_its_crystal_eV": -1.56, "charge_correction_in_that_eV": 0.97, "film's_bonds_changed": {"broken": {"Ga–O": 6, "In–O": 9, "Zn–O": 8}, "made": {"Ga–O": 6, "In–O": 13, "Zn–O": 8}}, "neighbours_Å": "O 2.16, O 2.18, O 2.24, O 2.25, O 2.27, O 2.53", "guest's_Bader_charge_e": 1.93, "cell's_moment_μB": 1.0, "guest's_Hirshfeld_moment_μB": 0.11, "atoms_within_3.6_Å_of_the_guest_xyz": "O -0.60 1.77 -1.08; O 1.35 -1.53 -0.75; O -2.01 0.33 0.93; O 1.38 1.04 1.43; O -1.43 -1.14 -1.34; O 0.09 -1.72 1.85; Ga -2.66 -1.24 0.08; O 2.15 1.76 -1.21; Zn -0.03 -2.44 -1.96; Zn 1.63 -2.58 0.96; Ga 2.89 1.55 0.46; Ga 0.76 2.98 -1.30; In 1.21 -0.36 3.10; Ga -2.23 2.48 -0.29; Zn 0.32 2.76 1.97; Zn -1.77 0.18 -2.90; Zn 3.08 -0.94 -1.40; Ga -2.04 1.22 2.60; O -1.57 2.78 1.52"}, "cell 3": {"from_its_crystal_eV": -1.31, "charge_correction_in_that_eV": 0.73, "film's_bonds_changed": {"broken": {"Ga–O": 4, "Zn–O": 6}, "made": {"Ga–O": 3, "Zn–O": 5}}, "neighbours_Å": "O 2.19, O 2.22, O 2.23, O 2.35", "guest's_Bader_charge_e": 1.7, "cell's_moment_μB": 1.0, "guest's_Hirshfeld_moment_μB": 0.18, "highest_filled_level": {"over_the_film's_valence_edge_eV": -0.35, "share_on_the_guest": 0.2}, "atoms_within_3.6_Å_of_the_guest_xyz": "O 1.11 1.78 -0.60; O -0.11 -0.06 2.21; O -1.74 -1.22 -0.64; O 1.22 -1.98 -0.32; Zn -0.32 -2.32 -1.61; O 2.64 0.01 1.21; O -1.98 1.69 -1.59; O -1.08 2.78 0.99; Ga 2.81 1.53 0.16; O -2.87 1.00 1.47; Ga -2.57 2.22 0.07; O 0.11 -1.38 -3.22; In -1.09 1.75 2.85; Zn -1.09 -1.64 3.00"}}}, "+4": {"mean_from_its_crystal_eV": {"r²SCAN": -0.82, "r²SCAN+rVV10": -1.19, "PBEsol": -1.19}, "mean_from_the_free_atom_eV": {"r²SCAN": -3.64, "r²SCAN+rVV10": -4.29, "PBEsol": -4.54, "HSE06": -4.26, "DD-PBE0": -4.39}, "r²SCAN_lowest_sites": {"cell 1": {"from_its_crystal_eV": -0.35, "charge_correction_in_that_eV": 1.6, "film's_bonds_changed": {"broken": {"Ga–O": 4, "In–O": 6, "Zn–O": 6}, "made": {"Ga–O": 1, "In–O": 6, "Zn–O": 5}}, "neighbours_Å": "O 2.05, O 2.12, O 2.13, O 2.26, O 2.66", "guest's_Bader_charge_e": 2.07, "cell's_moment_μB": 0, "atoms_within_3.6_Å_of_the_guest_xyz": "O 1.63 -1.07 0.64; O -1.33 1.21 -1.13; O -1.95 -0.43 0.72; O 1.48 1.70 0.16; O 1.30 0.46 -2.27; Zn 2.52 0.54 1.52; Ga -2.99 0.24 -0.83; O 1.20 0.95 2.86; O -1.15 -2.96 0.91; Ga 2.39 1.79 -1.49; Zn -2.18 -0.13 2.60; O 1.22 -2.74 -1.85; O -2.78 -1.57 -1.49"}, "cell 2": {"from_its_crystal_eV": -1.14, "charge_correction_in_that_eV": 1.72, "film's_bonds_changed": {"broken": {"Ga–O": 6, "In–O": 9, "Zn–O": 8}, "made": {"Ga–O": 6, "In–O": 13, "Zn–O": 8}}, "neighbours_Å": "O 2.12, O 2.13, O 2.17, O 2.18, O 2.22, O 2.44", "guest's_Bader_charge_e": 2.13, "cell's_moment_μB": 0}, "cell 3": {"from_its_crystal_eV": -0.98, "charge_correction_in_that_eV": 1.28, "film's_bonds_changed": {"broken": {"Ga–O": 5, "Zn–O": 7}, "made": {"Ga–O": 4, "Zn–O": 7}}, "neighbours_Å": "O 2.06, O 2.07, O 2.13, O 2.18, O 2.52", "guest's_Bader_charge_e": 2.06, "cell's_moment_μB": 0, "atoms_within_3.6_Å_of_the_guest_xyz": "O 0.83 1.61 -0.99; O -1.75 -0.99 -0.49; O -0.33 0.11 2.10; O 1.02 -1.85 -0.50; O 2.29 0.24 1.02; Zn -0.78 -2.22 -1.78; Ga 2.51 1.79 -0.03; O -1.26 2.86 0.79; O -2.24 1.82 -1.73; Zn -0.50 2.40 -2.39; In 1.64 -0.38 3.00; O -0.11 -1.16 -3.31; Zn -1.34 -1.50 2.89; O 0.40 -2.53 2.51; In -1.34 1.94 2.71"}}}}, "charges_with_no_value": {"0": "In r²SCAN an electron lies in the film, away from the guest, in most or all of the cells.", "+1": "In r²SCAN an electron lies in the film, away from the guest, in most or all of the cells."}, "doubts": ["Some of these results are doubtful; see the notes after them."], "notes_on_the_results": {"doubts": ["At charge +2 in cell 2, the film ends 0.19 eV lower in r²SCAN once the guest is taken out again, and that gain isn't counted.", "At charge +3 in cell 2, in PBEsol, an electron lies in the film, away from the guest."]}, "run_times": ["the guest's starting places, by geometry alone, 3 runs: 12 to 13 s each on 4 vCPUs (Intel Xeon).", "relaxations with a learned potential, and not DFT, 30 runs (106 atoms): 5 to 28 s each on one shared H100.", "relaxations at each charge, in r²SCAN at the searches' cutoff, in our DFT code, 3 runs (106 atoms): 918 to 2,587 s each on 8 vCPUs (AMD EPYC, Intel Xeon).", "relaxations at each charge, in r²SCAN at the searches' cutoff, in our DFT code, 9 runs (106 atoms): 199 to 682 s each on 4 vCPUs (AMD EPYC 9755).", "relaxations of the film with the guest taken out, in r²SCAN at the searches' cutoff, in our DFT code, 12 runs (105 atoms): 186 to 527 s each on 4 vCPUs (AMD EPYC 9755).", "single points in r²SCAN, with the search for lower states, in our DFT code, 12 runs (105 atoms): 104 to 207 s each on 8 vCPUs (AMD EPYC 9755).", "single points in r²SCAN, then r²SCAN+rVV10, then PBEsol, with the search for lower states, in our DFT code, 12 runs (105 to 106 atoms): 70 to 457 s each on 8 vCPUs (AMD EPYC, AMD EPYC 9755, Intel Xeon).", "single points in HSE06, then DD-PBE0, with the search for lower states, in our DFT code, 3 runs (105 atoms): 19 to 26 s each on one H200.", "single points in HSE06, then DD-PBE0, with the search for lower states, in our DFT code, 9 runs (106 atoms): 16 to 45 s each on one H100.", "the free atom in r²SCAN, in our DFT code (1 atoms): 520 s on 8 vCPUs (AMD EPYC).", "the free atom in r²SCAN+rVV10, in our DFT code (1 atoms): 533 s on 8 vCPUs (AMD EPYC).", "the free atom in PBEsol, in our DFT code (1 atoms): 472 s on 8 vCPUs (AMD EPYC).", "the free atom in HSE06, in our DFT code (1 atoms): 110 s on 8 vCPUs (AMD EPYC).", "the free atom in DD-PBE0, in our DFT code (1 atoms): 91 s on 8 vCPUs (AMD EPYC).", "the guest's own crystal, relaxed in r²SCAN, in our DFT code (1 atoms): 16 s on 8 vCPUs (AMD EPYC).", "the guest's own crystal, relaxed in r²SCAN+rVV10, in our DFT code (1 atoms): 16 s on 8 vCPUs (AMD EPYC).", "the guest's own crystal, relaxed in PBEsol, in our DFT code (1 atoms): 12 s on 8 vCPUs (AMD EPYC)."]}